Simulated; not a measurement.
{"formula": "CsMnP4O12", "space_group": "P2_1", "property": "effective masses", "method": {"name": "r²SCAN+U without spin–orbit coupling or phonons, as the bare bands' conductivity masses, averaged over each edge's carriers at 300 K", "program": "The DFT code and BoltzTraP2 26.3.1"}, "notes": ["A carrier's mass is the harmonic mean over directions.", "The distance to the next band is the least at one k-point, among the states within 0.1 eV of the edge.", "A density-of-states mass is that of one band with both spins which would hold as many carriers.", "The moments are held in their order, which a real crystal may have lost at 300 K. Another order, even of nearly the same energy, can halve or double a heavy mass.", "Values are capped at 50 mₑ. A heavier mass is only rough, and the interpolation's noise can make it far too light.", "These masses can depend strongly on the U, and with the same U two codes differed by a quarter in one of our tests. Real carriers in such a crystal may hop as small polarons, which are left out.", "Coordinates of k are in the reciprocal axes of the conventional cell.", "The remaining notes are on the crystal's structure and ground state.", "In our tests on oxides, the gap in r²SCAN with a U missed measured ones by 0.5 eV on average, and was about as often too wide as too narrow.", "r²SCAN+U can choose the wrong magnetic order, or give one to a crystal that really has none."], "caution": "Some of these results are doubtful; see the notes after them.", "structure": {"cell": {"a": 5.242, "b": 13.626, "c": 7.447, "beta": 102.32}, "sites": [["Cs", "2a", 0.1137, -0.0011, 0.3323], ["Mn", "2a", 0.0021, 0.2653, 0.0141], ["P", "2a", 0.2896, 0.6796, 0.3617], ["P", "2a", 0.3654, 0.3213, 0.4037], ["P", "2a", 0.4964, 0.9052, 0.9277], ["P", "2a", 0.5004, 0.6254, 0.0532], ["O", "2a", 0.1268, 0.2807, 0.2739], ["O", "2a", 0.135, 0.7602, 0.2456], ["O", "2a", 0.1594, 0.5904, 0.404], ["O", "2a", 0.2387, 0.897, 0.9769], ["O", "2a", 0.2467, 0.1327, 0.0038], ["O", "2a", 0.2736, 0.6817, 0.9394], ["O", "2a", 0.284, 0.3433, 0.9666], ["O", "2a", 0.337, 0.3757, 0.5675], ["O", "2a", 0.3967, 0.5147, 0.0425], ["O", "2a", 0.4431, 0.7283, 0.5477], ["O", "2a", 0.4684, 0.153, 0.7362], ["O", "2a", 0.4702, 0.8871, 0.7134]], "relaxed_in": "r²SCAN+U (U = 1.7 eV on Mn)", "starting_structure": "a measured one from the Crystallography Open Database"}, "values": {"electron_mass_mₑ": 31, "electron_masses_by_direction_mₑ": {"along [101]": 11, "along b": "over 50", "at 20° from [10−1]": "over 50"}, "electron_density_of_states_mass_mₑ": 14, "effective_density_of_conduction_states_at_300_K_per_cm3": 1.3e+21, "conduction_bottom_at": "zone-boundary point k = (0.5, 0, −0.5)", "distance_to_the_next_conduction_band_of_its_spin_eV": 0.0, "distance_to_the_conduction_bottom_of_the_other_spin_eV": 2.06, "hole_mass_mₑ": 11, "hole_masses_by_direction_mₑ": {"along b": 4.8, "along a": 16, "normal to the ab plane": "over 50"}, "hole_density_of_states_mass_mₑ": 5.9, "effective_density_of_valence_states_at_300_K_per_cm3": 3.6e+20, "valence_top_at": "zone-boundary point k = (0, 0, 0.5)", "distance_to_the_next_valence_band_of_its_spin_eV": 0.0, "distance_to_the_valence_top_of_the_other_spin_eV": 0.63}, "ground_state": {"method": "r²SCAN+U", "program": "dft", "energy_above_hull_meV_per_atom": 0, "magnetic_order": "ferromagnetic", "kind_of_order_is_decided_in_this_method": false}, "notes_on_the_results": {"notes": ["Electrons, whose edge lies at the zone-boundary point k = (0.5, 0, −0.5): 11.0 mₑ along [101], 240 along b and 390 at 20° from [10−1], with a harmonic mean of 30.7. Their density-of-states mass, that of one band with both spins which would hold as many carriers as all their valleys do, is 14.0 mₑ. At the edge's own wavevector, the next band of its spin lies 0.01 eV higher. Among the states within 0.1 eV of the edge, that vertical distance falls to zero. The other spin's edge lies about 2.06 eV higher.", "Holes, whose edge lies at the zone-boundary point k = (0, 0, 0.5): 4.81 mₑ along b, 15.8 along a and 140 normal to the ab plane, with a harmonic mean of 10.8. Their density-of-states mass, that of one band with both spins which would hold as many carriers as all their valleys do, is 5.91 mₑ. At the edge's own wavevector, the next band of its spin lies 0.12 eV lower. Among the states within 0.1 eV of the edge, that vertical distance falls to zero. The other spin's edge lies about 0.63 eV lower.", "The gap of these bands, 1.93 eV, is well under HSE06's, 3.58, but HSE06 can overstate the gaps of such compounds, so either may be the nearer.", "The remaining notes are on the crystal's structure and ground state.", "The magnetic order is undecided, since the lowest states are too close to rank with confidence."], "on_the_method": {"known_error": "We have no test on magnets or on bands as narrow as its electrons' and holes', whose masses depend strongly on the functional and the U, and whose real carriers often hop as small polarons."}}, "run_times": {"this_property": ["r²SCAN+U single point with band energies, 6 runs (36 atoms, 80 k-points, spin-polarised): from 55 s (bands at 2 k-points) to 10 min (bands at 320 k-points) on 16 vCPUs (AMD EPYC), summing to 28 min.", "BoltzTraP2, band interpolation and Boltzmann transport (36 atoms, 5 bands, 322 irreducible k-points): 3 s on 4 vCPUs (Intel Xeon).", "Together these used 7.3 vCPU-hours."]}}